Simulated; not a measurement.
{"material": "amorphous SiO₂/largely crystalline HfO₂ with an oxide layer of 75% Ga and 25% Be", "family": "dipole layers between amorphous silica and largely crystalline hafnia", "design": {"dopant": "Be", "codopant": "Ga", "share": 75}, "added_cations_1e14_per_cm2": {"Be": 1.81, "Ga": 5.44}, "method": "Learned potentials made this structure. NEP89 quenched the two films, and PET-MAD relaxed them, and then, with every mass set to 25 u, melted the middle of the stack at 5000 K, held it at 3200 K for 4.5 ps, cooled it to 1400 K in 9 ps and then to 100 K, and relaxed it. r²SCAN at 500 eV (PAW, Γ point, dipole correction) then relaxed it for up to 12 steps, towards 0.12 eV/Å. Atoms tagged 0 stayed where the potentials put them, and those tagged 2 moved as one body. The undoped stacks' and crystalline oxides' values were calculated beforehand in the DFT code, with the same PAW files. A threshold shift is the vacuum step of a blank, which is the same stack with a layer of HfO₂, less this stack's.", "check_against_measurements": "This method missed its check: for six elements, differences between mean shifts were 0.32 V off, where 0.25 was allowed and predicting no change gives 0.44. That supports a large change's direction, and not its size. The other quantities are unchecked. No measured shift was compared for Be. No measured shift was compared for Ga.", "limits": "There is no silicon channel, gate metal or fixed charge, and the layer was put at the interface by hand. The potentials have no explicit long-range electrostatics. PET-MAD's energies favour large dipoles more than r²SCAN's do, so it probably exaggerates differences between layers. The slab's free faces can set its gap. The melt's height is fixed by an assumed volume for each oxide, which the added thickness mostly repeats.", "note": "This is one small glass. Its step scatters from glass to glass by 0.6 to 1.2 V, depending on the layer, so only the mean of many is a prediction. A state's shares are as the DFT code divides it among the atoms, and another division would give other shares.", "zero_of_the_shifts": "The blank only adds HfO₂ to HfO₂, which should shift nothing, yet its vacuum step lies 0.26 ± 0.05 V from that of the stack with no layer, for an unknown cause. So the zero of these shifts is unsure by about that much, and those from the blank were mostly more negative than the measured ones.", "threshold_shift_of_all_cells_V": {"mean": 0.163, "standard_error": 0.08, "cells": 128, "mean_from_the_stack_with_no_layer": 0.428}, "r2SCAN": {"vacuum_step_hafnia_less_silica_eV": -2.405, "slab_gap_eV": 3.992, "highest_filled_state_shares": {"Si": 0.03, "O": 0.93, "Hf": 0.0, "Ga": 0.01, "Be": 0.03}, "lowest_empty_state_shares": {"Si": 0.0, "O": 0.4, "Hf": 0.6, "Ga": 0.0, "Be": 0.0}, "threshold_shift_V": 0.925, "largest_force_left_eV_per_angstrom": 0.099, "dopants": {"Be": {"effective_coordination_number": 2.92, "oxygen_bond_angstrom": 1.541, "share_of_its_oxygens_on_Si": 0.5, "share_of_its_oxygens_on_Hf": 0.5}, "Ga": {"effective_coordination_number": 3.98, "oxygen_bond_angstrom": 1.871, "share_of_its_oxygens_on_Si": 0.58, "share_of_its_oxygens_on_Hf": 0.37}}, "Si_O_Si_bridges": 38, "oxygens_on_one_Si": 20, "O_O_bonds": 0}, "structure_from_the_learned_potentials": {"cell_angstrom": [10.5, 10.5, 28.0], "elements": "Si O Si O O O O O O Si O O Si O O O Si O O O Si O O O Si O O O O O Si O Si Si Si Si Si Si O O O O O Si Si O O O Si O O Si O Si Si O O Si O Si O O O O Si O O O O O Si O O Hf O O O O O O O O Hf Hf O Hf O O Hf O O O O O O O O O Hf Hf Hf Hf Hf Hf Hf O Hf O O O O O Hf Hf Hf Hf O O O Hf O O O Hf O O O Hf O O O O O Hf Hf O O O O Hf O Hf O O O Ga O O O O O O Be Ga Ga Ga O O Ga Ga O O Be", "tags": "0010100110000100011111110000010100001110001101101101011001100100011011102112212211121121212121122212121112211112112122112222112222121221121212211111111111111111111", "positions_angstrom": [[4.132, 8.754, 5.772], [2.688, 8.373, 5.07], [6.642, 1.801, 13.234], [7.721, 10.191, 6.133], [8.104, 8.581, 11.983], [3.812, 10.216, 6.38], [1.936, 1.716, 5.89], [3.78, 3.096, 10.025], [9.313, 9.748, 13.975], [5.612, 3.394, 6.484], [0.353, 2.418, 7.98], [10.269, 0.332, 6.486], [8.254, 7.881, 8.307], [9.326, 2.791, 10.178], [8.756, 3.938, 7.742], [3.432, 5.638, 8.19], [9.342, 2.672, 8.574], [9.213, 0.566, 11.682], [1.59, 6.127, 12.647], [5.064, 2.055, 12.791], [8.428, 10.001, 12.651], [6.368, 3.86, 10.558], [5.33, 1.356, 9.636], [1.506, 6.3, 9.935], [0.407, 1.832, 6.442], [3.043, 1.366, 8.16], [9.001, 9.326, 8.29], [4.945, 4.82, 6.06], [0.233, 7.231, 5.391], [7.006, 0.218, 13.099], [9.237, 6.753, 5.83], [3.433, 8.004, 9.62], [8.638, 3.799, 6.115], [2.546, 6.866, 8.815], [3.883, 5.871, 6.635], [1.753, 7.31, 5.917], [0.939, 6.912, 11.344], [6.506, 1.49, 18.403], [3.006, 0.607, 10.878], [9.83, 2.774, 5.614], [2.514, 5.866, 5.74], [5.71, 3.415, 8.088], [10.461, 2.797, 12.584], [1.394, 6.503, 14.235], [7.04, 8.724, 5.914], [2.488, 7.608, 14.696], [6.594, 2.456, 14.706], [8.46, 1.379, 8.096], [5.403, 3.033, 9.607], [7.79, 2.607, 12.387], [4.424, 7.41, 6.66], [8.342, 7.134, 11.302], [5.634, 8.903, 5.11], [5.413, 5.95, 15.397], [9.229, 2.21, 11.701], [9.16, 6.843, 7.453], [8.917, 5.226, 5.402], [3.672, 1.492, 9.649], [7.95, 7.328, 9.749], [3.354, 1.25, 6.591], [6.888, 8.104, 7.436], [9.859, 6.641, 11.404], [7.098, 3.296, 5.818], [4.581, 2.198, 6.08], [8.854, 0.055, 7.246], [5.352, 7.346, 14.6], [5.14, 4.92, 12.652], [1.863, 7.658, 7.537], [7.422, 5.959, 11.909], [4.209, 8.083, 11.95], [6.042, 5.256, 11.374], [8.114, 7.74, 5.167], [9.15, 1.5, 22.876], [4.208, 3.237, 18.867], [7.955, 1.557, 19.165], [6.341, 1.497, 22.926], [9.151, 5.002, 22.873], [8.014, 8.632, 19.135], [1.411, 3.248, 21.114], [3.906, 8.498, 22.877], [5.446, 6.325, 17.037], [8.129, 5.026, 19.28], [9.844, 0.302, 15.497], [10.445, 10.246, 22.502], [9.461, 4.559, 14.836], [1.694, 1.506, 17.426], [3.901, 1.504, 22.872], [8.579, 0.007, 16.992], [7.778, 1.499, 21.403], [2.811, 1.473, 19.232], [3.942, 6.748, 20.917], [0.178, 5.002, 18.921], [9.157, 8.5, 22.876], [4.261, 4.832, 15.17], [0.398, 6.708, 17.109], [3.898, 5.002, 22.877], [6.34, 4.998, 22.927], [3.936, 3.255, 20.917], [1.703, 8.425, 17.576], [5.195, 6.749, 22.503], [6.886, 4.915, 17.639], [2.53, 5.0, 21.401], [9.573, 3.282, 18.689], [9.521, 6.701, 18.785], [4.279, 6.667, 18.777], [6.661, 3.249, 21.113], [10.448, 6.749, 22.498], [2.988, 3.185, 17.262], [8.357, 6.461, 17.132], [5.274, 1.488, 19.488], [10.418, 7.158, 14.481], [9.187, 3.248, 20.919], [1.698, 4.964, 17.4], [0.569, 3.17, 14.437], [7.778, 4.999, 21.402], [4.215, 10.198, 18.867], [9.19, 10.247, 20.919], [1.092, 4.999, 22.924], [6.154, 10.474, 17.863], [9.518, 10.184, 18.688], [1.091, 1.498, 22.93], [6.347, 8.5, 22.928], [6.664, 10.248, 21.111], [5.19, 3.249, 22.5], [5.387, 4.945, 19.084], [5.344, 8.417, 18.849], [6.666, 6.75, 21.116], [5.198, 10.247, 22.501], [1.414, 10.249, 21.114], [3.941, 10.246, 20.92], [0.08, 1.463, 18.8], [9.191, 6.75, 20.916], [0.498, 3.29, 17.112], [2.533, 8.5, 21.403], [2.527, 1.499, 21.403], [3.003, 10.188, 17.289], [2.845, 4.95, 19.196], [1.417, 6.751, 21.108], [0.136, 8.446, 18.957], [10.441, 3.248, 22.503], [8.341, 3.526, 17.146], [7.783, 8.499, 21.404], [1.098, 8.497, 22.926], [2.832, 8.502, 19.267], [9.311, 2.084, 14.91], [3.392, 1.202, 12.821], [3.226, 9.966, 13.254], [1.223, 8.5, 11.444], [5.323, 6.215, 10.334], [6.845, 5.093, 15.492], [2.88, 6.747, 17.347], [1.492, 5.06, 15.124], [4.478, 7.374, 10.608], [4.257, 3.768, 13.679], [8.013, 3.463, 15.237], [9.499, 6.196, 15.68], [5.986, 2.863, 17.658], [0.529, 10.068, 17.089], [2.86, 9.226, 11.35], [3.968, 8.202, 13.769], [1.176, 1.413, 15.401], [2.685, 2.763, 13.545], [6.684, 9.059, 18.451]]}, "structure_after_r2SCAN": {"cell_angstrom": [10.5, 10.5, 28.0], "elements": "Si O Si O O O O O O Si O O Si O O O Si O O O Si O O O Si O O O O O Si O Si Si Si Si Si Si O O O O O Si Si O O O Si O O Si O Si Si O O Si O Si O O O O Si O O O O O Si O O Hf O O O O O O O O Hf Hf O Hf O O Hf O O O O O O O O O Hf Hf Hf Hf Hf Hf Hf O Hf O O O O O Hf Hf Hf Hf O O O Hf O O O Hf O O O Hf O O O O O Hf Hf O O O O Hf O Hf O O O Ga O O O O O O Be Ga Ga Ga O O Ga Ga O O Be", "tags": "0010100110000100011111110000010100001110001101101101011001100100011011102112212211121121212121122212121112211112112122112222112222121221121212211111111111111111111", "positions_angstrom": [[4.132, 8.754, 5.772], [2.688, 8.373, 5.07], [6.721, 1.708, 13.222], [7.721, 10.191, 6.133], [8.037, 8.516, 11.898], [3.812, 10.216, 6.38], [1.936, 1.716, 5.89], [3.821, 3.058, 10.042], [9.405, 9.658, 13.762], [5.612, 3.394, 6.484], [0.353, 2.418, 7.98], [10.269, 0.332, 6.486], [8.254, 7.881, 8.307], [9.315, 2.815, 10.169], [8.756, 3.938, 7.742], [3.432, 5.638, 8.19], [9.342, 2.672, 8.574], [9.171, 0.506, 11.515], [1.749, 6.159, 12.556], [5.149, 2.027, 12.802], [8.435, 9.934, 12.51], [6.416, 3.776, 10.566], [5.361, 1.32, 9.595], [1.482, 6.317, 9.904], [0.407, 1.832, 6.442], [3.043, 1.366, 8.16], [9.001, 9.326, 8.29], [4.945, 4.82, 6.06], [0.233, 7.231, 5.391], [7.024, 0.134, 12.992], [9.237, 6.753, 5.83], [3.471, 7.974, 9.617], [8.638, 3.799, 6.115], [2.546, 6.866, 8.815], [3.883, 5.871, 6.635], [1.753, 7.31, 5.917], [0.978, 6.939, 11.323], [6.762, 1.306, 18.163], [3.087, 0.555, 10.86], [9.83, 2.774, 5.614], [2.514, 5.866, 5.74], [5.71, 3.415, 8.088], [10.571, 2.632, 12.478], [1.554, 6.464, 14.147], [7.04, 8.724, 5.914], [2.612, 7.585, 14.69], [6.769, 2.243, 14.731], [8.46, 1.379, 8.096], [5.435, 2.993, 9.594], [7.885, 2.558, 12.432], [4.424, 7.41, 6.66], [8.376, 7.069, 11.271], [5.634, 8.903, 5.11], [5.609, 5.836, 15.231], [9.272, 2.139, 11.643], [9.16, 6.843, 7.453], [8.917, 5.226, 5.402], [3.707, 1.466, 9.628], [8.005, 7.244, 9.721], [3.354, 1.25, 6.591], [6.888, 8.104, 7.436], [9.908, 6.652, 11.462], [7.098, 3.296, 5.818], [4.581, 2.198, 6.08], [8.854, 0.055, 7.246], [5.477, 7.246, 14.473], [5.163, 4.923, 12.586], [1.863, 7.658, 7.537], [7.483, 5.872, 11.869], [4.304, 8.017, 11.9], [6.098, 5.207, 11.315], [8.114, 7.74, 5.167], [9.431, 1.316, 22.634], [4.467, 3.052, 18.625], [8.21, 1.386, 18.925], [6.622, 1.314, 22.684], [9.432, 4.819, 22.631], [8.281, 8.465, 18.91], [1.692, 3.065, 20.872], [4.187, 8.315, 22.635], [5.724, 6.224, 16.861], [8.393, 4.854, 19.055], [10.062, 0.131, 15.278], [10.726, 10.063, 22.26], [9.636, 4.437, 14.611], [1.947, 1.318, 17.166], [4.182, 1.321, 22.63], [8.83, -0.179, 16.786], [8.059, 1.316, 21.161], [3.078, 1.277, 18.986], [4.223, 6.564, 20.675], [0.449, 4.811, 18.695], [9.438, 8.317, 22.634], [4.44, 4.714, 15.112], [0.638, 6.525, 16.906], [4.179, 4.819, 22.635], [6.621, 4.814, 22.685], [4.217, 3.072, 20.675], [1.967, 8.244, 17.293], [5.476, 6.566, 22.26], [7.13, 4.765, 17.435], [2.811, 4.817, 21.159], [9.835, 3.114, 18.433], [9.797, 6.528, 18.556], [4.537, 6.506, 18.555], [6.942, 3.066, 20.871], [10.729, 6.566, 22.256], [3.228, 2.989, 17.036], [8.577, 6.32, 16.945], [5.54, 1.3, 19.261], [10.578, 7.113, 14.382], [9.468, 3.064, 20.677], [1.955, 4.791, 17.175], [0.748, 3.041, 14.294], [8.059, 4.816, 21.16], [4.472, 10.02, 18.616], [9.471, 10.064, 20.676], [1.372, 4.816, 22.682], [6.41, 10.29, 17.623], [9.802, 9.994, 18.453], [1.372, 1.315, 22.688], [6.628, 8.317, 22.686], [6.945, 10.065, 20.868], [5.471, 3.066, 22.258], [5.641, 4.77, 18.867], [5.62, 8.249, 18.675], [6.947, 6.567, 20.874], [5.479, 10.064, 22.259], [1.695, 10.066, 20.872], [4.222, 10.062, 20.678], [0.343, 1.299, 18.541], [9.472, 6.567, 20.674], [0.738, 3.129, 16.825], [2.814, 8.317, 21.161], [2.808, 1.316, 21.161], [3.27, 10.013, 17.026], [3.114, 4.757, 18.969], [1.698, 6.568, 20.866], [0.417, 8.263, 18.724], [10.722, 3.064, 22.261], [8.583, 3.401, 16.925], [8.063, 8.316, 21.162], [1.378, 8.314, 22.684], [3.095, 8.34, 19.011], [9.516, 1.932, 14.804], [3.488, 1.134, 12.749], [3.356, 9.909, 13.221], [1.279, 8.523, 11.421], [5.401, 6.16, 10.255], [7.043, 4.974, 15.27], [3.135, 6.552, 17.144], [1.68, 4.984, 14.945], [4.56, 7.319, 10.553], [4.317, 3.724, 13.579], [8.21, 3.311, 15.029], [9.668, 6.044, 15.482], [6.24, 2.696, 17.452], [0.779, 9.883, 16.858], [2.954, 9.159, 11.291], [4.1, 8.169, 13.714], [1.394, 1.222, 15.167], [2.76, 2.715, 13.419], [6.945, 8.88, 18.229]]}, "run_times": ["melt and quench of 2 cells with the learned potential PET-MAD, 64 runs (163 atoms): 2,956 to 6,486 s each on 4 vCPUs (AMD EPYC).", "r²SCAN relaxation, 128 runs (163 atoms): 114 to 1,093 s each on 16 vCPUs (AMD EPYC, Intel Xeon).", "HSE06 single point, 4 runs (163 atoms): 380 to 1,127 s each on 16 vCPUs (AMD EPYC, Intel Xeon)."]}